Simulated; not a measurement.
{"series": "A free film of polar orthorhombic (Pca2₁) ZrO2 with (001) faces, at its crystal's own lattice, with 1 × (F⁻ added on the polarisation's positive face and O replaced by F on its negative one) in the cell", "what_changes": "the thickness", "about": "These values are gathered from the members' own records, and the series may have further members that aren't given here. A pair of members is compared in the methods that have both. The methods disagree on it if two put it in opposite orders, each by more than any stated margin, and it's otherwise too close to tell if one is within that margin. Signs are counted likewise. A percentage is null where the mean size is within the margin. Agreement between methods doesn't show that they're right.", "quantities": [{"quantity": "the mean surface energy of its two faces, against free HF and H2O at 0 K, in J/m²", "methods_and_checks": ["Single points, in VASP unless another code is named, on r²SCAN+rVV10 structures that the learned potential PET-MAD searched, at 0 K with static nuclei. One-shot HSE06 is HSE06's energy and levels on r²SCAN+rVV10's orbitals, without self-consistency. It hasn't been checked against measurements. A search with twice the effort, from another seed, found a lower form, by over 0.02 J/m², in 3 of 34 films with an ending or moved ions that keep their phase. The largest gain was 0.09 J/m², or 8% of their mean surface energy. The records give the forms so found, but a film with no such start may have missed as much."], "members": [{"member": "2 layers", "note": "It has left its phase, as it was cut."}, {"member": "3 layers", "note": "The bare film that its change counts from is only metastable, 0.75 J/m² over one that has left the phase, in r²SCAN+rVV10.", "r²SCAN+rVV10": 1.183, "r²SCAN": 0.985, "PBEsol": 0.959, "LDA": 1.095, "one-shot HSE06": 0.933, "HSE06": 0.931}, {"member": "4 layers", "r²SCAN+rVV10": 1.18, "r²SCAN": 0.978, "PBEsol": 0.953, "LDA": 1.091, "one-shot HSE06": 0.928, "HSE06": 0.926}, {"member": "6 layers", "r²SCAN+rVV10": 1.194, "r²SCAN": 0.992, "PBEsol": 0.965, "LDA": 1.102, "one-shot HSE06": 0.945, "HSE06": 0.943}, {"member": "8 layers", "r²SCAN+rVV10": 1.197, "r²SCAN": 0.995, "PBEsol": 0.968, "LDA": 1.106, "one-shot HSE06": 0.951, "HSE06": 0.949}, {"member": "12 layers", "r²SCAN+rVV10": 1.2, "r²SCAN": 0.998, "PBEsol": 0.971, "LDA": 1.113, "one-shot HSE06": 0.961}], "agreement": {"margin": 0.02, "all methods": {"on_each_member's_sign": {"agree": 5, "disagree": 0}, "on_each_pair's_order": {"agree": 0, "disagree": 0, "too_close_to_tell": 10}}, "r²SCAN against r²SCAN+rVV10": {"on_each_member's_sign": {"agree": 5, "disagree": 0}, "on_each_pair's_order": {"agree": 0, "disagree": 0, "too_close_to_tell": 10}, "mean_difference": -0.201, "mean_absolute_difference_as_percent_of_the_mean_size": 16.9, "mean_absolute_difference_in_changes_between_members_as_percent_of_their_mean_size": null}, "PBEsol against r²SCAN+rVV10": {"on_each_member's_sign": {"agree": 5, "disagree": 0}, "on_each_pair's_order": {"agree": 0, "disagree": 0, "too_close_to_tell": 10}, "mean_difference": -0.228, "mean_absolute_difference_as_percent_of_the_mean_size": 19.1, "mean_absolute_difference_in_changes_between_members_as_percent_of_their_mean_size": null}, "LDA against r²SCAN+rVV10": {"on_each_member's_sign": {"agree": 5, "disagree": 0}, "on_each_pair's_order": {"agree": 0, "disagree": 0, "too_close_to_tell": 10}, "mean_difference": -0.0894, "mean_absolute_difference_as_percent_of_the_mean_size": 7.5, "mean_absolute_difference_in_changes_between_members_as_percent_of_their_mean_size": null}, "one-shot HSE06 against r²SCAN+rVV10": {"on_each_member's_sign": {"agree": 5, "disagree": 0}, "on_each_pair's_order": {"agree": 0, "disagree": 0, "too_close_to_tell": 10}, "mean_difference": -0.247, "mean_absolute_difference_as_percent_of_the_mean_size": 20.8, "mean_absolute_difference_in_changes_between_members_as_percent_of_their_mean_size": null}, "HSE06 against r²SCAN+rVV10": {"on_each_member's_sign": {"agree": 4, "disagree": 0}, "on_each_pair's_order": {"agree": 0, "disagree": 0, "too_close_to_tell": 6}, "mean_difference": -0.251, "mean_absolute_difference_as_percent_of_the_mean_size": 21.1, "mean_absolute_difference_in_changes_between_members_as_percent_of_their_mean_size": null}}}, {"quantity": "the film's energy over the compound's usual crystal, against free HF and H2O at 0 K, in meV per cation", "methods_and_checks": ["Single points, in VASP unless another code is named, on r²SCAN+rVV10 structures that the learned potential PET-MAD searched, at 0 K with static nuclei. One-shot HSE06 is HSE06's energy and levels on r²SCAN+rVV10's orbitals, without self-consistency. It hasn't been checked against measurements. A search with twice the effort, from another seed, found a lower form, by over 0.02 J/m², in 3 of 34 films with an ending or moved ions that keep their phase. The largest gain was 0.09 J/m², or 8% of their mean surface energy. The records give the forms so found, but a film with no such start may have missed as much."], "members": [{"member": "2 layers", "note": "It has left its phase, as it was cut.", "r²SCAN+rVV10": 857.4, "r²SCAN": 704.1, "PBEsol": 662.5, "LDA": 786.2, "one-shot HSE06": 646.7, "HSE06": 644.8}, {"member": "3 layers", "note": "The bare film that its change counts from is only metastable, 0.75 J/m² over one that has left the phase, in r²SCAN+rVV10.", "r²SCAN+rVV10": 691.8, "r²SCAN": 596.9, "PBEsol": 584.9, "LDA": 648.1, "one-shot HSE06": 580.4, "HSE06": 579.5}, {"member": "4 layers", "r²SCAN+rVV10": 526.1, "r²SCAN": 457.4, "PBEsol": 449.2, "LDA": 494.6, "one-shot HSE06": 448.9, "HSE06": 448.4}, {"member": "6 layers", "r²SCAN+rVV10": 366.3, "r²SCAN": 325.4, "PBEsol": 320.2, "LDA": 346.2, "one-shot HSE06": 324.8, "HSE06": 324.5}, {"member": "8 layers", "r²SCAN+rVV10": 284.0, "r²SCAN": 257.1, "PBEsol": 253.8, "LDA": 270.4, "one-shot HSE06": 260.3, "HSE06": 260.3}, {"member": "12 layers", "r²SCAN+rVV10": 201.3, "r²SCAN": 188.5, "PBEsol": 187.1, "LDA": 194.6, "one-shot HSE06": 195.8}], "agreement": {"margin": 3.0, "all methods": {"on_each_member's_sign": {"agree": 6, "disagree": 0}, "on_each_pair's_order": {"agree": 15, "disagree": 0}}, "r²SCAN against r²SCAN+rVV10": {"on_each_member's_sign": {"agree": 6, "disagree": 0}, "on_each_pair's_order": {"agree": 15, "disagree": 0}, "mean_difference": -66.2, "mean_absolute_difference_as_percent_of_the_mean_size": 13.6, "mean_absolute_difference_in_changes_between_members_as_percent_of_their_mean_size": 20.0}, "PBEsol against r²SCAN+rVV10": {"on_each_member's_sign": {"agree": 6, "disagree": 0}, "on_each_pair's_order": {"agree": 15, "disagree": 0}, "mean_difference": -78.2, "mean_absolute_difference_as_percent_of_the_mean_size": 16.0, "mean_absolute_difference_in_changes_between_members_as_percent_of_their_mean_size": 25.0}, "LDA against r²SCAN+rVV10": {"on_each_member's_sign": {"agree": 6, "disagree": 0}, "on_each_pair's_order": {"agree": 15, "disagree": 0}, "mean_difference": -31.1, "mean_absolute_difference_as_percent_of_the_mean_size": 6.4, "mean_absolute_difference_in_changes_between_members_as_percent_of_their_mean_size": 9.1}, "one-shot HSE06 against r²SCAN+rVV10": {"on_each_member's_sign": {"agree": 6, "disagree": 0}, "on_each_pair's_order": {"agree": 15, "disagree": 0}, "mean_difference": -78.3, "mean_absolute_difference_as_percent_of_the_mean_size": 16.1, "mean_absolute_difference_in_changes_between_members_as_percent_of_their_mean_size": 28.4}, "HSE06 against r²SCAN+rVV10": {"on_each_member's_sign": {"agree": 5, "disagree": 0}, "on_each_pair's_order": {"agree": 10, "disagree": 0}, "mean_difference": -93.6, "mean_absolute_difference_as_percent_of_the_mean_size": 17.2, "mean_absolute_difference_in_changes_between_members_as_percent_of_their_mean_size": 30.4}}}, {"quantity": "the film's gap, in eV", "methods_and_checks": ["Single points, in VASP unless another code is named, on r²SCAN+rVV10 structures that the learned potential PET-MAD searched, at 0 K with static nuclei. One-shot HSE06 is HSE06's energy and levels on r²SCAN+rVV10's orbitals, without self-consistency. The crystals' ionisation energies in HSE06, one-shot or self-consistent, against 9 from photoemission on oxides and GaN: 7% off on average (our mark is 10%), and 3 are too large in size; the changes between them are 71% off (mark 50%), and 24 of 27 go the right way. This missed our marks. A search with twice the effort, from another seed, found a lower form, by over 0.02 J/m², in 3 of 34 films with an ending or moved ions that keep their phase. The largest gain was 0.09 J/m², or 8% of their mean surface energy. The records give the forms so found, but a film with no such start may have missed as much. One-shot gaps are wider than self-consistent ones by 10% in TiO2, 32% in CeO2, and within 5% of them in our other compounds that had both."], "members": [{"member": "2 layers", "note": "It has left its phase, as it was cut.", "r²SCAN+rVV10": 4.2, "one-shot HSE06": 5.37, "HSE06": 5.28}, {"member": "3 layers", "note": "The bare film that its change counts from is only metastable, 0.75 J/m² over one that has left the phase, in r²SCAN+rVV10.", "r²SCAN+rVV10": 3.39, "one-shot HSE06": 4.63, "HSE06": 4.51}, {"member": "4 layers", "r²SCAN+rVV10": 3.53, "one-shot HSE06": 4.77, "HSE06": 4.67}, {"member": "6 layers", "r²SCAN+rVV10": 3.53, "one-shot HSE06": 4.77, "HSE06": 4.73}, {"member": "8 layers", "r²SCAN+rVV10": 3.67, "one-shot HSE06": 4.91, "HSE06": 4.92}, {"member": "12 layers", "r²SCAN+rVV10": 3.96, "one-shot HSE06": 5.2}], "agreement": {"margin": 0.05, "all methods": {"on_each_member's_sign": {"agree": 6, "disagree": 0}, "on_each_pair's_order": {"agree": 14, "disagree": 0, "too_close_to_tell": 1}}, "one-shot HSE06 against r²SCAN+rVV10": {"on_each_member's_sign": {"agree": 6, "disagree": 0}, "on_each_pair's_order": {"agree": 14, "disagree": 0, "too_close_to_tell": 1}, "mean_difference": 1.23, "mean_absolute_difference_as_percent_of_the_mean_size": 33.1, "mean_absolute_difference_in_changes_between_members_as_percent_of_their_mean_size": 6.4}, "HSE06 against r²SCAN+rVV10": {"on_each_member's_sign": {"agree": 5, "disagree": 0}, "on_each_pair's_order": {"agree": 9, "disagree": 0, "too_close_to_tell": 1}, "mean_difference": 1.16, "mean_absolute_difference_as_percent_of_the_mean_size": 31.6, "mean_absolute_difference_in_changes_between_members_as_percent_of_their_mean_size": 23.9}}}, {"quantity": "the crystal's ionisation energy through the film's faces, as their mean, in eV", "methods_and_checks": ["Single points, in VASP unless another code is named, on r²SCAN+rVV10 structures that the learned potential PET-MAD searched, at 0 K with static nuclei. One-shot HSE06 is HSE06's energy and levels on r²SCAN+rVV10's orbitals, without self-consistency. The crystals' ionisation energies in HSE06, one-shot or self-consistent, against 9 from photoemission on oxides and GaN: 7% off on average (our mark is 10%), and 3 are too large in size; the changes between them are 71% off (mark 50%), and 24 of 27 go the right way. This missed our marks. A search with twice the effort, from another seed, found a lower form, by over 0.02 J/m², in 3 of 34 films with an ending or moved ions that keep their phase. The largest gain was 0.09 J/m², or 8% of their mean surface energy. The records give the forms so found, but a film with no such start may have missed as much. One-shot gaps are wider than self-consistent ones by 10% in TiO2, 32% in CeO2, and within 5% of them in our other compounds that had both."], "members": [{"member": "2 layers", "note": "It has left its phase, as it was cut."}, {"member": "3 layers", "note": "The bare film that its change counts from is only metastable, 0.75 J/m² over one that has left the phase, in r²SCAN+rVV10.", "r²SCAN+rVV10": 7.42, "one-shot HSE06": 8.17, "HSE06": 8.16}, {"member": "4 layers", "r²SCAN+rVV10": 7.34, "one-shot HSE06": 8.08, "HSE06": 8.07}, {"member": "6 layers", "r²SCAN+rVV10": 7.13, "one-shot HSE06": 7.88, "HSE06": 7.85}, {"member": "8 layers", "r²SCAN+rVV10": 7.09, "one-shot HSE06": 7.84, "HSE06": 7.81}, {"member": "12 layers", "r²SCAN+rVV10": 7.05, "one-shot HSE06": 7.8}], "agreement": {"margin": 0.05, "all methods": {"on_each_member's_sign": {"agree": 5, "disagree": 0}, "on_each_pair's_order": {"agree": 8, "disagree": 0, "too_close_to_tell": 2}}, "one-shot HSE06 against r²SCAN+rVV10": {"on_each_member's_sign": {"agree": 5, "disagree": 0}, "on_each_pair's_order": {"agree": 8, "disagree": 0, "too_close_to_tell": 2}, "mean_difference": 0.748, "mean_absolute_difference_as_percent_of_the_mean_size": 10.4, "mean_absolute_difference_in_changes_between_members_as_percent_of_their_mean_size": 2.0}, "HSE06 against r²SCAN+rVV10": {"on_each_member's_sign": {"agree": 4, "disagree": 0}, "on_each_pair's_order": {"agree": 5, "disagree": 0, "too_close_to_tell": 1}, "mean_difference": 0.728, "mean_absolute_difference_as_percent_of_the_mean_size": 10.0, "mean_absolute_difference_in_changes_between_members_as_percent_of_their_mean_size": 5.8}}}, {"quantity": "the mean surface stress, in N/m", "methods_and_checks": ["Single points, in VASP unless another code is named, on r²SCAN+rVV10 structures that the learned potential PET-MAD searched, at 0 K with static nuclei. One-shot HSE06 is HSE06's energy and levels on r²SCAN+rVV10's orbitals, without self-consistency. It hasn't been checked against measurements. A search with twice the effort, from another seed, found a lower form, by over 0.02 J/m², in 3 of 34 films with an ending or moved ions that keep their phase. The largest gain was 0.09 J/m², or 8% of their mean surface energy. The records give the forms so found, but a film with no such start may have missed as much."], "members": [{"member": "2 layers", "note": "It has left its phase, as it was cut."}, {"member": "3 layers", "note": "The bare film that its change counts from is only metastable, 0.75 J/m² over one that has left the phase, in r²SCAN+rVV10.", "r²SCAN+rVV10": 0.51}, {"member": "4 layers", "r²SCAN+rVV10": 0.58}, {"member": "6 layers", "r²SCAN+rVV10": 0.74}, {"member": "8 layers", "r²SCAN+rVV10": 0.86}, {"member": "12 layers", "r²SCAN+rVV10": 1.1}]}, {"quantity": "the vacuum's level beside the polarisation's negative face, over that beside its positive one, in eV", "methods_and_checks": ["Single points, in VASP unless another code is named, on r²SCAN+rVV10 structures that the learned potential PET-MAD searched, at 0 K with static nuclei. One-shot HSE06 is HSE06's energy and levels on r²SCAN+rVV10's orbitals, without self-consistency. It hasn't been checked against measurements. A search with twice the effort, from another seed, found a lower form, by over 0.02 J/m², in 3 of 34 films with an ending or moved ions that keep their phase. The largest gain was 0.09 J/m², or 8% of their mean surface energy. The records give the forms so found, but a film with no such start may have missed as much."], "members": [{"member": "2 layers", "note": "It has left its phase, as it was cut.", "r²SCAN+rVV10": -0.86, "r²SCAN": -0.87, "PBEsol": -0.81, "LDA": -0.81}, {"member": "3 layers", "note": "The bare film that its change counts from is only metastable, 0.75 J/m² over one that has left the phase, in r²SCAN+rVV10.", "r²SCAN+rVV10": 1.38, "r²SCAN": 1.38, "PBEsol": 1.28, "LDA": 1.28}, {"member": "4 layers", "r²SCAN+rVV10": 1.13, "r²SCAN": 1.13, "PBEsol": 1.05, "LDA": 1.06}, {"member": "6 layers", "r²SCAN+rVV10": 1.08, "r²SCAN": 1.08, "PBEsol": 1.02, "LDA": 1.03}, {"member": "8 layers", "r²SCAN+rVV10": 0.94, "r²SCAN": 0.94, "PBEsol": 0.9, "LDA": 0.91}, {"member": "12 layers", "r²SCAN+rVV10": 0.66, "r²SCAN": 0.66, "PBEsol": 0.66, "LDA": 0.68}], "agreement": {"margin": 0.05, "all methods": {"on_each_member's_sign": {"agree": 6, "disagree": 0}, "on_each_pair's_order": {"agree": 14, "disagree": 0, "too_close_to_tell": 1}}, "r²SCAN against r²SCAN+rVV10": {"on_each_member's_sign": {"agree": 6, "disagree": 0}, "on_each_pair's_order": {"agree": 14, "disagree": 0, "too_close_to_tell": 1}, "mean_difference": -0.00167, "mean_absolute_difference_as_percent_of_the_mean_size": 0.2, "mean_absolute_difference_in_changes_between_members_as_percent_of_their_mean_size": 0.4}, "PBEsol against r²SCAN+rVV10": {"on_each_member's_sign": {"agree": 6, "disagree": 0}, "on_each_pair's_order": {"agree": 14, "disagree": 0, "too_close_to_tell": 1}, "mean_difference": -0.0383, "mean_absolute_difference_as_percent_of_the_mean_size": 5.5, "mean_absolute_difference_in_changes_between_members_as_percent_of_their_mean_size": 7.9}, "LDA against r²SCAN+rVV10": {"on_each_member's_sign": {"agree": 6, "disagree": 0}, "on_each_pair's_order": {"agree": 14, "disagree": 0, "too_close_to_tell": 1}, "mean_difference": -0.03, "mean_absolute_difference_as_percent_of_the_mean_size": 5.3, "mean_absolute_difference_in_changes_between_members_as_percent_of_their_mean_size": 8.2}}}, {"quantity": "the polar shift in the film's middle, as a percentage of the crystal's", "methods_and_checks": ["Single points, in VASP unless another code is named, on r²SCAN+rVV10 structures that the learned potential PET-MAD searched, at 0 K with static nuclei. One-shot HSE06 is HSE06's energy and levels on r²SCAN+rVV10's orbitals, without self-consistency. It hasn't been checked against measurements. A search with twice the effort, from another seed, found a lower form, by over 0.02 J/m², in 3 of 34 films with an ending or moved ions that keep their phase. The largest gain was 0.09 J/m², or 8% of their mean surface energy. The records give the forms so found, but a film with no such start may have missed as much."], "members": [{"member": "2 layers", "note": "It has left its phase, as it was cut."}, {"member": "3 layers", "note": "The bare film that its change counts from is only metastable, 0.75 J/m² over one that has left the phase, in r²SCAN+rVV10.", "r²SCAN+rVV10": 118.0}, {"member": "4 layers", "r²SCAN+rVV10": 116.0}, {"member": "6 layers", "r²SCAN+rVV10": 111.0}, {"member": "8 layers", "r²SCAN+rVV10": 110.0}, {"member": "12 layers", "r²SCAN+rVV10": 108.0}]}]}